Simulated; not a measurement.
{"formula": "Pd3Sn", "space_group": "Pm-3m", "property": "relaxed structure and ground state", "method": {"name": "revPBE", "program": "dft", "in_general": "The crystal is relaxed with density functional theory in a plane-wave PAW code, using revPBE, a GGA functional, with spin. DFT starts from a learned potential's guess (PET-MAD or PET-OMat) where that lies near the starting structure, and from the starting structure too where the guess goes far. A few collinear magnetic orders are tried wherever a moment survives, and the relaxation keeps the starting symmetry unless such an order lowers it. All this is at 0 K, for perfectly ordered crystals, without zero-point energy, spin–orbit coupling, a Hubbard U or long-range dispersion forces."}, "structure": {"cell": {"a": 4.064}, "sites": [["Pd", "3c", 0, 0.5, 0.5], ["Sn", "1a", 0, 0, 0]], "relaxed_in": "revPBE", "starting_structure": "a measured one from the Crystallography Open Database", "before_relaxation": {"space_group": "Pm-3m", "cell": {"a": 3.967}, "sites": [["Pd", "3c", 0, 0.5, 0.5], ["Sn", "1a", 0, 0, 0]]}}, "values": {"volume_Å3_per_atom": 16.79, "density_g_per_cm3": 10.83, "formation_energy_eV_per_atom": -0.489, "band_gap_eV": 0.0, "magnetic_order": "none"}, "measured": ["Measured at an unlisted temperature: a = 3.967 Å (Shelton et al., The Canadian Mineralogist 19, 599, 1981; COD 9004160). The relaxed volume is 7.5% larger."], "notes_on_the_results": {"notes": ["Relaxed Pd₃Sn: space group Pm-3m, 4 atoms in the primitive cell, 16.79 Å³ per atom, 10.83 g/cm³", "Neighbours: Pd has 8 Pd at 2.87 Å and 4 Sn at 2.87 Å [cuboctahedron]. Sn has 12 Pd at 2.87 Å [cuboctahedron].", "Formation energy: −0.489 eV per atom, from fcc Pd (space group Fm-3m, ferromagnetic in revPBE, unlike the real metal) and grey Sn (space group Fd-3m).", "Magnetism: no moments. No lower state came from starting with parallel spins.", "Band gap (revPBE): none, as the valence and conduction bands overlap, by at least 0.55 eV. The density of states at the Fermi level, averaged over about 0.1 eV, is 0.23 per eV per atom."]}, "run_times": {"this_calculation": ["revPBE single point, 4 runs (4 atoms): from 4 s (500 k-points, light settings) to 5 s (500 k-points, spin-polarised, light settings) on 4 vCPUs, summing to 19 s.", "revPBE relaxation, 2 runs (4 atoms): 5 s (9×9×9 k-mesh, 5 steps) and 9 s (3,456 k-points, 2 steps) on 4 vCPUs.", "revPBE single point with band energies, 4 runs (4 atoms, 686 k-points): from 4 s (bands at 15 k-points) to 10 s (bands at 386 k-points) on 4 vCPUs, summing to 25 s.", "Together these used 3.9 vCPU-minutes."]}}